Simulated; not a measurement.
{"film": "amorphous In–Ga–Zn oxide (In:Ga:Zn = 5:1:3)", "defect": "one added H", "method": "Plane-wave PAW DFT in VASP 6.6.1, with the potentials In_d, Ga_d_GW, Zn, O and H, at 450 eV, in a periodic amorphous cell of about 72 metal atoms, made self-consistent at the one k-point (¼, ¼, ¼). Each run begins with a rough one in PBEsol, which in a charged cell gives a BRMIX warning, as it starts from neutral atoms. Every run is a single point at a structure that r²SCAN relaxed in our DFT code, in a cell that a learned potential had quenched. A defect's structure is a minimum from a search about one site. It needn't be the lowest there, nor its charge the stable one. The cell has one defect for about 100 O, and a uniform background cancels any charge. Its O are matched to the perfect film's by the least movement, which also names any vacant site, and a distance from the defect is from the nearest of that site and its H. r²SCAN and LAK are meta-GGAs, and HSE06 is a screened hybrid. A quadrupole coupling, as NMR sees it, is C_Q = eQV_zz/h, where V_zz is the largest principal value in size of the electric field gradient at the nucleus, with the atoms at rest and no spin. η is that tensor's asymmetry, from 0 to 1, and near 1 the sign of C_Q means little. Q is 2.85783 for ²H, −25.58 for ¹⁷O, 772 for ¹¹⁵In, 107 for ⁷¹Ga and 122 for ⁶⁷Zn, in mb (Pyykkö, Mol. Phys. 116, 1328, 2018), the last good to 8%. The cores are frozen, so their polarisation is left out. The atoms described are any H, any hydroxyl's O, the nearest metal to any H on metal and, where electrons are trapped, the nearby metal or pair of metals whose spheres gain most s electrons in r²SCAN. Beside an H, those must also match the metals that hold the electrons in our DFT code. If that leaves no O or no metal, the most changed one is added, which is that within 4 Å whose 1s level the defect moves most, up or down. In, Ga and Zn count as bonded to O within 2.65, 2.35 and 2.5 Å, and to H within 2.45, 2.2 and 2.25, and H to O within 1.3.", "film's_making": "The film is modelled by 6 cubic, periodic and stoichiometric cells of 168 atoms, with no surface and no hydrogen of their own. A learned potential cooled each from a melt, at 10 K/ps from 1,900 to 700 K, at no pressure. 2 more of this film's cells were dropped for beginning to crystallise. r²SCAN relaxed the cells to zero pressure, though a cube keeps a shear stress of about 1 GPa, and aged them: it put a vacancy (neutral, and +2) or a proton at each O, or a hydride beside each metal atom, relaxed, undid that and relaxed again, and kept any form that was over 0.04 eV lower with no O–O or metal–metal bond. A wider search can still find lower ones. A sputtered or ALD film isn't made so, and its structure may differ.", "known_errors": "Against PySCF's r²SCAN with all electrons in 11 small molecules, the gradients at In, Ga and Zn were on average 10 to 12% too small with the usual potentials, and 2 to 4% with semicore ones, which free the next s and p shells. With either they were about 4% too small at O, and 3% too large at H. In four cells of amorphous InGaZnO₄, semicore potentials raised In's by 10%, Ga's by 9% and Zn's by 4%. No value here is corrected for that. In five defects' cells with the usual potentials, a cutoff of 600 eV or four k-points moved an element's in r²SCAN by under 1% on average. No larger cell was tried, and no second code has repeated a film.", "lab_check": "Against seven measured couplings of Zn, Ga and O in crystalline oxides and hydroxides, r²SCAN's median miss was 20%, which misses our bar of 15%, LAK's 20% and HSE06's 18%. r²SCAN's were 20 to 26% too small at three Ga, 43% at the one Zn, and up to 17% too large at three O. With semicore potentials, which we tried afterwards, its median miss was 18%. We found none at In or H, or in a film.", "series": "Quadrupole couplings: added H atoms in amorphous In–Ga–Zn oxide (In:Ga:Zn = 5:1:3)", "cell": {"name": "cell 4, site 84", "atoms_with_no_defect": "In40 Ga8 Zn24 O96", "side_Å": 13.02, "film's_density_g/cm³": 6.31}, "charge": "−1", "hydrogen_is": "a hydroxyl", "atoms_within_4_Å_of_the_defect_or_described_below,_by_their_numbers_in_this_cell,_xyz_in_Å": "H 168: 0.00 0.00 0.00; O 150: 0.81 -0.04 0.54; Zn 70: -2.32 0.04 0.41; Zn 65: 2.35 -0.18 -0.67; In 9: 0.60 1.56 1.89; O 155: -1.49 1.62 1.34; O 126: -1.69 -0.81 2.09; In 12: -0.25 -2.21 1.82; O 135: 0.56 -2.93 0.06; O 125: -0.88 2.67 -1.11; O 130: -0.87 -0.53 -3.06; In 34: -2.43 -1.48 -1.75; In 24: -1.47 1.48 -2.66; O 84: 2.20 -1.50 -2.10; O 74: 1.13 3.21 0.66; O 145: 2.74 1.52 -1.57; In 35: 1.14 3.04 -1.40; Zn 68: 0.48 -1.97 -3.00; O 98: 3.36 -1.37 0.57; O 86: 1.13 -1.50 3.22; Zn 54: 2.52 -2.91 -0.60; O 134: 0.54 2.11 -3.27", "about_this_form": ["In r²SCAN this form's highest filled level lies over the conduction edge or within 0.3 eV of it, so in a larger cell the band may take its electrons.", "Its H is bonded as at charge +1, and metals nearby trap the two further electrons. Except in Ga-rich films with no In, such forms nearly always lie over their site's form at +1 in HSE06, even with the Fermi level at the conduction edge.", "The film doesn't go back once this defect is undone, so its changes include a lasting rearrangement."], "nuclei": [{"nucleus": "²H of atom 168", "is": "a hydroxyl's H", "neighbours_(and_how_many_O_each_metal_has)": "nearest O at 0.975 and 2.58 Å; its O has Zn at 1.96 Å (4 O), In at 2.10 Å (5 O)", "C_Q_MHz": {"r²SCAN": 0.275, "LAK": 0.275, "HSE06": 0.277}, "η": {"r²SCAN": 0.04, "LAK": 0.04, "HSE06": 0.04}}, {"nucleus": "¹⁷O of atom 150", "is": "a hydroxyl's O", "neighbours_(and_how_many_O_each_metal_has)": "Zn at 1.96 Å (4 O), In at 2.10 Å (5 O); H at 0.975 Å", "from_the_defect_Å": 0.97, "in_the_perfect_film": "Zn at 1.94 Å (4 O), Zn at 2.04 Å (5 O), In at 2.08 Å (5 O), In at 2.37 Å (5 O)", "moved_from_there_Å": 0.16, "in_the_perfect_film_in_r²SCAN": {"C_Q_MHz": 2.37, "η": 0.61}, "C_Q_MHz": {"r²SCAN": -6.47, "LAK": -6.76, "HSE06": -6.46}, "η": {"r²SCAN": 0.56, "LAK": 0.49, "HSE06": 0.59}}, {"nucleus": "¹¹⁵In of atom 34", "is": "a metal with a share of the trapped electrons", "neighbours": "O at 2.17, 2.23, 2.24 and 2.25 Å; nearest metal Zn at 2.64 Å", "from_the_defect_Å": 3.34, "in_the_perfect_film": "O at 2.04, 2.12, 2.19, 2.23, 2.40 and 2.48 Å; nearest metal Zn at 2.96 Å", "moved_from_there_Å": 0.61, "s_electrons_gained_in_r²SCAN": 0.13, "in_the_perfect_film_in_r²SCAN": {"C_Q_MHz": -334, "η": 0.93}, "C_Q_MHz": {"r²SCAN": 144, "LAK": 152, "HSE06": 160}, "η": {"r²SCAN": 0.61, "LAK": 0.65, "HSE06": 0.63}}, {"nucleus": "⁶⁷Zn of atom 70", "is": "a metal with a share of the trapped electrons", "neighbours": "O at 1.98, 2.02 and 2.09 Å; nearest metal In at 2.64 Å", "from_the_defect_Å": 2.36, "in_the_perfect_film": "O at 1.98, 2.00, 2.04, 2.07 and 2.08 Å; nearest metal In at 2.95 Å", "moved_from_there_Å": 1.44, "s_electrons_gained_in_r²SCAN": 0.09, "in_the_perfect_film_in_r²SCAN": {"C_Q_MHz": 21.7, "η": 0.53}, "C_Q_MHz": {"r²SCAN": -18.1, "LAK": -18.8, "HSE06": -19.1}, "η": {"r²SCAN": 0.27, "LAK": 0.2, "HSE06": 0.2}}], "other_atoms_within_4_Å": {"columns": "the atom (and its neighbours), its distance from the defect in Å, C_Q in MHz in the perfect film in r²SCAN, the same here in r²SCAN, LAK and HSE06, and η here in r²SCAN", "rows": ["Zn 65 (4 O) 2.45 16.6 18.1 18.4 18.5 0.21", "In 9 (5 O) 2.52 269 264 258 276 0.63", "O 155 (In3Zn) 2.58 1.75 -1.50 -1.53 -1.44 0.28", "O 126 (InZn2, was In2Zn2) 2.81 -2.63 -3.19 -2.95 -3.47 0.88", "In 12 (4 O, was 5 O) 2.88 158 -151 -151 -160 0.77", "O 135 (InGaZn, was InGaZn2) 2.99 3.73 5.92 5.48 6.16 0.37", "O 125 (In3, was In3Zn) 3.02 1.69 4.66 4.22 4.98 0.24", "O 130 (In2Zn2) 3.23 1.53 -2.89 -2.71 -3.08 0.67", "In 24 (5 O, was 6 O) 3.38 232 -292 -289 -308 0.80", "O 84 (InZn3, was In2Zn2) 3.39 -2.67 -2.44 -2.32 -2.48 0.60", "O 74 (In2GaZn) 3.46 2.14 2.38 2.23 2.51 0.56", "O 145 (In3Zn) 3.51 2.40 1.76 1.71 1.75 0.27", "In 35 (5 O) 3.54 195 218 214 228 0.65", "Zn 68 (4 O) 3.62 35.0 21.0 21.5 21.2 0.25", "O 98 (Zn4) 3.67 1.66 1.79 1.61 1.89 0.79", "O 86 (InGaZn) 3.73 4.72 5.19 4.76 5.41 0.65", "Zn 54 (5 O, was 4 O) 3.89 21.5 -19.7 -20.1 -20.2 0.91", "O 134 (In4) 3.93 -1.36 -1.50 -1.49 -1.51 0.69"]}, "run_times": ["r²SCAN ground state, with core levels and field gradients, in VASP, 2 runs (168 to 169 atoms): 565 to 646 s each on 16 vCPUs (AMD EPYC, Intel Xeon).", "LAK ground state, with core levels and field gradients, in VASP (169 atoms): 1,007 s on 16 vCPUs (AMD EPYC).", "HSE06 ground state, with core levels and field gradients, in VASP (169 atoms): 3,043 s on 16 vCPUs (AMD EPYC)."]}